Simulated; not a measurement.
{"formula": "Mg3MnPd12", "space_group": "P4/mmm", "property": "magnetic ground state among collinear orders", "method": {"name": "r²SCAN", "program": "dft", "known_error": "On metals of V to Ni other than oxides and halides in our tests, it told rightly whether a magnet has a net moment or is an antiferromagnet in 82 of 96, made strong magnets' net moments 14% too large on average, and gave moments to 13 of 22 that have no magnetic order. Its competing phases and elements may have used any of our builds. Put on one zero, their energies agreed within 0.13 meV per atom in nine of ten, but about one magnetic run in fifty ended in another state."}, "notes": ["The moments are spins alone, and a site's is that within a sphere whose radius is about 0.4 of its atom's shortest bond.", "A label such as Pd2 counts that element's sites, in the structure's order.", "Moments that are too large can reverse the polarisation's sign, as they do in iron.", "In our tests r²SCAN made most magnetic metals' net moments too large, a few by over half. A weak moment can be several times too large, and even a large one may not be real."], "caution": "Some of these results are doubtful; see the notes after them.", "structure": {"cell": {"a": 3.919, "c": 15.731}, "sites": [["Mg", "1a", 0, 0, 0], ["Mg", "2g", 0, 0, 0.2509], ["Mn", "1b", 0, 0, 0.5], ["Pd", "1c", 0.5, 0.5, 0], ["Pd", "1d", 0.5, 0.5, 0.5], ["Pd", "2h", 0.5, 0.5, 0.2514], ["Pd", "4i", 0, 0.5, 0.1257], ["Pd", "4i", 0, 0.5, 0.3772]], "relaxed_in": "r²SCAN", "starting_structure": "a calculated one from the Alexandria database"}, "values": {"magnetic_order": "ferromagnetic", "kind_of_order_is_decided_in_this_method": false, "net_moment_μB_per_formula_unit": 5.2, "magnetisation_T": 0.25, "site_moments_μB": {"Mn": 4.17, "Pd2": 0.18, "Pd3": 0.07, "Pd4": 0.04, "Pd5": 0.13}, "spin_polarisation_at_fermi_level_percent": -15, "list_of_orders": [{"order": "parallel spins", "energy_meV_per_magnetic_atom": 0}, {"order": "spins opposed in 1/4 of the Mn–Mn pairs at 3.92 Å and none at 15.73 Å", "energy_meV_per_magnetic_atom": 1.7}, {"order": "spins opposed in none of the Mn–Mn pairs at 3.92 Å and all at 15.73 Å", "energy_meV_per_magnetic_atom": 3.3}, {"order": "spins opposed in half of the Mn–Mn pairs at 3.92 Å and all at 15.73 Å", "energy_meV_per_magnetic_atom": 31}, {"order": "spins opposed in all of the Mn–Mn pairs at 3.92 Å and all at 15.73 Å", "energy_meV_per_magnetic_atom": 55}]}, "ground_state": {"method": "r²SCAN", "program": "dft", "energy_above_hull_meV_per_atom": 8}, "notes_on_the_results": {"notes": ["By their coarse meshes of k-points, the list's energies can be several meV off.", "The polarisation is averaged over about 0.1 eV, and is negative since it favours the minority spin.", "The magnetic order is undecided, since the lowest states are too close to rank with confidence. One of them has opposed spins and no net moment, and the values are for another.", "No state is clearly lower than this one, of those found from seven collinear starts. The list's distances and energies, per Mn, are from rougher runs with fewer k-points, on the structure relaxed from parallel spins. With the full k-points, and relaxed only where that promised a gain, the best other state lies 0.2 meV per Mn lower. That is so slight that parallel spins are shown by convention. The list leaves out further states, from +32 up.", "By our own fit to the orders' energies, the couplings compete. So a non-collinear order, which this search leaves out, may be lower."]}}